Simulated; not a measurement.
{"formula": "Ti3MoGa2", "space_group": "P4/mmm", "property": "relaxed structure and formation energy", "method": {"name": "r²SCAN", "program": "dft", "known_error": "On alloys and other crystals with few anions or none in our tests, it missed measured formation enthalpies by 0.05 eV per atom and volumes by 1.5% on average. Its competing phases and elements may have used any of our builds. Put on one zero, their energies agreed within 0.13 meV per atom in nine of ten, but about one magnetic run in fifty ended in another state."}, "notes": ["A learned potential took the relaxation's first steps, and DFT finished it. No distortion of lower symmetry was looked for, except any that an order of spins or orbitals brings, so the crystal may be unstable against one.", "The hull is built from a list of measured and predicted phases of these elements, in the same method. Most of those were relaxed by a learned potential and then loosely by DFT, which in a few left the potential's cell as it was.", "In our tests the cohesive energies of 22 transition metals missed by 0.4 eV per atom on average, and a compound carries its elements' errors in proportion.", "The states at the Fermi level are averaged over about 0.1 eV.", "A label such as Ti1 counts that element's sites, in the structure's order.", "The formation energy is relative to ω-Ti (lower in r²SCAN than its usual form), bcc Mo and α-Ga."], "caution": "Some of these results are doubtful; see the notes after them.", "structure": {"cell": {"a": 3.224, "c": 9.088}, "sites": [["Ti", "1a", 0, 0, 0], ["Ti", "2g", 0, 0, 0.3401], ["Mo", "1d", 0.5, 0.5, 0.5], ["Ga", "2h", 0.5, 0.5, 0.1759]], "relaxed_in": "r²SCAN", "before_relaxation": {"source": "a calculated one from the Alexandria database", "space_group": "P4/mmm", "cell": {"a": 3.232, "c": 9.16}, "sites": [["Ti", "1a", 0, 0, 0], ["Ti", "2g", 0, 0, 0.3408], ["Mo", "1d", 0.5, 0.5, 0.5], ["Ga", "2h", 0.5, 0.5, 0.1758]]}}, "values": {"formation_energy_eV_per_atom": -0.43, "energy_above_hull_meV_per_atom": 58, "cohesive_energy_eV_per_atom": 4.66, "band_gap_eV": 0.0, "states_at_fermi_level_per_eV_per_atom": 0.46, "unenhanced_sommerfeld_coefficient_mJ_per_K2_per_mol_of_atoms": 1.08, "density_g_per_cm3": 6.66, "volume_Å3_per_atom": 15.74, "magnetic_order": "antiferromagnetic", "kind_of_order_is_decided_in_this_method": false, "net_moment_μB_per_formula_unit": 0.0, "dimensions_of_bonding": 3, "is_polar": false, "nearest_neighbours_Å": {"Ti–Mo": 2.7, "Ti–Ga": 2.72}, "neighbours": {"Ti1": "8 Ga at 2.78 Å and 6 Ti (2 at 3.09 and 4 at 3.22 Å)", "Ti2": "4 Mo at 2.70 Å, 4 Ga at 2.72 Å and 6 Ti (1 at 2.91, 1 at 3.09 and 4 at 3.22 Å)", "Mo": "8 Ti at 2.70 Å, 2 Ga at 2.94 Å and 4 Mo at 3.22 Å", "Ga": "8 Ti (4 at 2.72 and 4 at 2.78 Å), 1 Mo at 2.94 Å and 5 Ga (1 at 3.20 and 4 at 3.22 Å)"}, "lowest_mixture_of_other_formulas": [{"formula": "Ti2MoGa", "space_group": "Cmcm", "share_of_atoms": 0.667, "formation_energy_eV_per_atom": -0.426, "structure_is_from": "our own calculations"}, {"formula": "TiGa", "space_group": "P4/mmm", "share_of_atoms": 0.333, "formation_energy_eV_per_atom": -0.527, "structure_is_from": "the Materials Project"}], "energy_above_that_mixture_meV_per_atom": 30}, "notes_on_the_results": {"notes": ["The crystal lies 58 meV per atom above another structure of this formula, one from Alexandria in space group Cmmm. That structure has a formation energy of −0.488 eV per atom and 15.6 Å³ per atom, and is listed with 6 atoms in its primitive cell. On its own mesh of k-points, that structure's gap is zero in r²SCAN.", "The magnetic order is undecided, since the lowest states are too close to rank with confidence. DFT often gives a metal weak moments that the real one lacks, so this one's may not be real."]}, "run_times": {"relaxation_and_ground_state": ["The learned potential PET-MAD, first guess at the structure, which DFT may not use (6 atoms): 18 s on 4 vCPUs (Intel Xeon).", "r²SCAN single point, 14 runs: from 9 s (6 atoms, 100 k-points, spin-polarised) to 48 s (12 atoms, 200 k-points, spin-polarised, light settings) on 4 vCPUs (Intel Xeon), summing to 5.8 min.", "r²SCAN single point, 3 runs (spin-polarised): from 11 s (24 atoms, 96 k-points, light settings) to 40 s (12 atoms, 486 k-points) on 16 vCPUs, summing to 62 s.", "r²SCAN relaxation, 2 runs (spin-polarised, 6 steps): 11 s (6 atoms, 384 k-points) and 19 s (12 atoms, 192 k-points) on 16 vCPUs (Intel Xeon).", "r²SCAN relaxation (6 atoms, 384 k-points, 6 steps): 21 s on 4 vCPUs (Intel Xeon).", "r²SCAN single point with band energies (12 atoms, 486 k-points, bands at 212 k-points, spin-polarised): 38 s on 16 vCPUs (Intel Xeon).", "Together these used 60 vCPU-minutes."]}}